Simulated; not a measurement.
{"formula": "RbCaH2F", "space_group": "P4/mmm", "property": "spin–orbit splittings at the band edges", "method": {"name": "r²SCAN with spin–orbit coupling", "program": "dft", "known_error": "In our tests on 11 semiconductors with no atom heavier than tellurium, r²SCAN's split-off energies were typically 5% under the measured ones (in Carrier and Wei, arXiv:cond-mat/0403409), while its gaps are usually too narrow, and its spin splittings have had only one test against measurement (Sakano et al., arXiv:1205.3005)."}, "notes": ["The bands, and so the gap, were made self-consistent with spin–orbit coupling, with no atom moved.", "The crystal has an inversion, which with time reversal keeps every level twofold, so no band's spins are split.", "The remaining notes are on the crystal's structure and ground state.", "The gap in r²SCAN is typically 20 to 30% too narrow, by our tests."], "structure": {"cell": {"a": 4.493, "c": 4.463}, "sites": [["Rb", "1a", 0, 0, 0], ["Ca", "1d", 0.5, 0.5, 0.5], ["H", "2e", 0, 0.5, 0.5], ["F", "1c", 0.5, 0.5, 0]], "relaxed_in": "r²SCAN", "starting_structure": "a calculated one from the Alexandria database"}, "values": {"r²SCAN_gap_without_the_coupling_eV": 3.56, "r²SCAN_gap_with_the_coupling_eV": 3.56, "valence_top_at": "M", "conduction_bottom_at": "M", "valence_spin_splitting_meV": 0, "valence_spin_splitting_coefficient_α_eV_Å": 0, "conduction_spin_splitting_meV": 0, "conduction_spin_splitting_coefficient_α_eV_Å": 0}, "ground_state": {"method": "r²SCAN", "program": "dft", "energy_above_hull_meV_per_atom": 7, "magnetic_order": "none"}, "notes_on_the_results": {"notes": ["Without the coupling, neither edge is a threefold level that lies clear of the other bands, so no split-off energy is given."]}, "run_times": {"this_property": ["r²SCAN+SOC single point with band energies (5 atoms, 5×5×5 k-mesh, with a search for the band edges over many further k-points): 7 s on 16 vCPUs (Intel Xeon)."]}}